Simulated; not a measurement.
{"material": "amorphous Y₀.₇Al₀.₃O₁.₀₉N₀.₂₇ on monolayer WS₂", "family": "amorphous insulators on monolayer channels", "design": {"channel": "WS2", "host": "Y", "guest": "Al", "share": 0.3, "nitrogen": 0.2}, "what": "one periodic stack of amorphous Y₀.₇Al₀.₃O₁.₀₉N₀.₂₇ and monolayer WS₂, with two interfaces", "formula": "Al15W12Y35H8N14O58S24", "method": "A stack is periodic, with one perfect trigonal prismatic sheet of 12 formula units between the two faces of a film of the insulator. The film was melted and quenched alone by the learned potential PET-MAD, with every mass set to 25 u, and four hydrogens on each face, which extra anions balance (two H₂O in an oxide). Restraints kept it within 21 Å, the anions apart, and each hydrogen on an anion near its face. That potential, with D3's dispersion, laid the sheet on the film and set the stack's height. Then r²SCAN+rVV10 relaxed its atoms for up to about eight steps at Γ, and r²SCAN at one other k-point lined up the sheet and the film's middle by the potentials at their atoms. The insulator's edges are medians over 6 cells of the glass alone, which PET-MAD quenched and r²SCAN relaxed. They are from PBE0 with 1/ε∞ of exact exchange, in one snapshot of PET-MAD's zero-point and 300 K vibrations. The sheet is cut from the 2H crystal, as r²SCAN+rVV10 relaxes that. Its edges are the free sheet's in HSE06, each moved as spin–orbit coupling moves r²SCAN's. The code is our DFT code, but for the crystal, the spin–orbit shifts and the glass's ε∞, which are VASP's.", "check_against_measurements": {"summary": "This method failed its check, against 20 barriers for holes by photoemission on MoS₂ and WS₂ of one or more layers. A change of insulator was 1.31 eV off (root mean square), where 0.5 was allowed and predicting no change gives 1.28. The values were 1.0 eV off, and the worst, one each of TiO₂ and ZnO, 2.5 eV. Three changes of channel on silica were 0.95 eV off, against 0.57. Six conduction edges by internal photoemission were from 0.4 eV too low to 1.4 eV too high. These figures are from before hydrogen was tethered to the anions in the melt. The channel's gap, which the barrier for electrons subtracts, is unchecked, as are the density, the permittivity and the bonds.", "properties": {}}, "caveats": ["The barriers rest on the dipoles of the film's faces, which the potential and the assumed amount of hydrogen set, and the standard errors leave that out. The potential feels no long-range field, and nothing keeps a film unpolarised. So a stack's barriers are for the film's middle, between faces whose own can differ by 2 eV. An insulator that is grown on a sheet may meet it quite differently, and its screening of the sheet's gap isn't included.", "A stack has a gap if r²SCAN gives it over 0.3 eV at its one k-point. The others are averaged in, and the mean is unsound if they are the majority.", "By our own rule, a cell is partly crystallised if its cations' strongest Bragg peak is over half a perfect crystal's. Glassy ones have 0.15 to 0.4 of it, and some lie between.", "The hybrid's gaps of these glasses can miss those of real films by about 2 eV either way. Silica's is 9.9 eV against a measured 8.9 (Afanas'ev and Stesmans, 2000).", "The quick quench leaves defects in some films, such as molecules of water, or silicon with under four anions."], "against_photoemission": "This very pair wasn't compared. In the check's Y₂O₃ on monolayer WS₂, the barrier for holes is 1.40 eV below one group's measured value. Nitrogen moves the valence edge, and this design may miss by another amount.", "this_stack": {"electron_barrier_ev": 2.623, "hole_barrier_ev": -0.245, "r2scan_gap_at_one_k_point_ev": 0.621}, "mean_of_all_stacks": {"electron_barrier_ev": 2.818, "hole_barrier_ev": -0.444, "percent_with_a_gap": 75.0}, "partly_crystallised": false, "strongest_bragg_peak_of_the_cations": 0.325, "closest_pair_across_without_hydrogen": {"atoms": "S–N", "angstrom": 2.78}, "hydrogens_on_no_anion": 0, "oxygens_with_two_or_more_hydrogens": 0, "quench_ps": 13.8, "structure_from_learned_potential": {"lattice_angstrom": [[10.97, 0.0, 0.0], [-5.485, 9.5, 0.0], [0.0, 0.0, 25.225]], "sites_fractional": [["W", 0.162, 0.667, 0.059], ["S", 0.8285, 0.335, 0.9963], ["S", 0.8283, 0.3336, 0.1211], ["W", 0.3287, 0.999, 0.0588], ["S", 0.9927, 0.6669, 0.9985], ["S", 0.9954, 0.6681, 0.1212], ["W", 0.1624, 0.1673, 0.0575], ["S", 0.828, 0.832, 0.9974], ["S", 0.8283, 0.8348, 0.1197], ["W", 0.3277, 0.499, 0.0582], ["S", 0.9944, 0.1671, 0.9954], ["S", 0.9952, 0.1685, 0.1188], ["W", 0.4944, 0.8334, 0.059], ["S", 0.1618, 0.4994, 0.9969], ["S", 0.1618, 0.5003, 0.1206], ["W", 0.495, 0.334, 0.0584], ["S", 0.1635, 0.9996, 0.9963], ["S", 0.1625, 0.0013, 0.1202], ["W", 0.6602, 0.6661, 0.059], ["S", 0.3295, 0.3334, 0.9957], ["S", 0.3273, 0.3336, 0.1201], ["W", 0.8281, 0.0011, 0.058], ["S", 0.4944, 0.6667, 0.9968], ["S", 0.493, 0.666, 0.1202], ["W", 0.6627, 0.1673, 0.0584], ["S", 0.3284, 0.8332, 0.9968], ["S", 0.3276, 0.8325, 0.1213], ["W", 0.8268, 0.4996, 0.0594], ["S", 0.4955, 0.1663, 0.9964], ["S", 0.4952, 0.1671, 0.1203], ["W", 0.996, 0.835, 0.059], ["S", 0.662, 0.5004, 0.9967], ["S", 0.6606, 0.5009, 0.1213], ["W", 0.9945, 0.334, 0.0583], ["S", 0.6606, 0.0008, 0.9965], ["S", 0.6624, 0.0002, 0.1206], ["O", 0.3453, 0.889, 0.6022], ["Y", 0.9648, 0.7356, 0.8846], ["Al", 0.7105, 0.8192, 0.359], ["O", 0.7042, 0.0518, 0.496], ["O", 0.2259, 0.7865, 0.6943], ["Y", 0.1195, 0.5702, 0.7205], ["O", 0.2696, 0.6768, 0.7887], ["O", 0.9185, 0.991, 0.5829], ["N", 0.9841, 0.4379, 0.7905], ["O", 0.937, 0.6282, 0.7226], ["Y", 0.0946, 0.1056, 0.5268], ["O", 0.5518, 0.6079, 0.8196], ["Y", 0.0263, 0.1027, 0.3943], ["O", 0.6817, 0.344, 0.2911], ["O", 0.0182, 0.4543, 0.6416], ["Y", 0.2056, 0.0981, 0.8549], ["Y", 0.144, 0.3553, 0.6247], ["O", 0.389, 0.117, 0.4026], ["O", 0.1646, 0.088, 0.7711], ["Y", 0.1245, 0.264, 0.7584], ["Al", 0.7244, 0.6797, 0.7897], ["Y", 0.7763, 0.9657, 0.714], ["O", 0.0049, 0.298, 0.3936], ["N", 0.5559, 0.7954, 0.3221], ["Y", 0.7933, 0.9941, 0.2556], ["Y", 0.1786, 0.0516, 0.2849], ["O", 0.5282, 0.7566, 0.7075], ["Y", 0.8175, 0.2972, 0.3413], ["N", 0.8057, 0.5926, 0.8286], ["Y", 0.0156, 0.3883, 0.8735], ["Al", 0.8049, 0.643, 0.6833], ["Al", 0.8275, 0.2579, 0.7885], ["O", 0.483, 0.2025, 0.5023], ["Y", 0.4525, 0.6384, 0.5402], ["O", 0.7913, 0.714, 0.3561], ["O", 0.5265, 0.4655, 0.4038], ["Y", 0.5913, 0.13, 0.4451], ["Y", 0.1123, 0.4107, 0.4699], ["N", 0.7133, 0.3458, 0.4069], ["Y", 0.5199, 0.3027, 0.3498], ["O", 0.065, 0.7915, 0.2838], ["O", 0.1636, 0.236, 0.3237], ["Y", 0.3276, 0.1764, 0.682], ["Al", 0.514, 0.9409, 0.3217], ["O", 0.6859, 0.0647, 0.6514], ["Al", 0.2385, 0.7606, 0.8425], ["N", 0.8379, 0.8682, 0.7809], ["Al", 0.179, 0.8419, 0.6365], ["Al", 0.4967, 0.7688, 0.2498], ["O", 0.6221, 0.0876, 0.3592], ["O", 0.4022, 0.1535, 0.2766], ["O", 0.5015, 0.4828, 0.5157], ["O", 0.1035, 0.2432, 0.8484], ["O", 0.6707, 0.7963, 0.5356], ["O", 0.2232, 0.4466, 0.705], ["O", 0.4177, 0.8753, 0.8596], ["O", 0.8474, 0.9893, 0.3392], ["Al", 0.0265, 0.0168, 0.6399], ["Al", 0.3327, 0.1534, 0.4635], ["O", 0.1471, 0.8556, 0.8272], ["O", 0.3647, 0.5228, 0.6096], ["Y", 0.7972, 0.13, 0.5738], ["Al", 0.7356, 0.9118, 0.4802], ["O", 0.1404, 0.962, 0.6704], ["Y", 0.2367, 0.8221, 0.5278], ["N", 0.6516, 0.795, 0.2144], ["Y", 0.9476, 0.5272, 0.5744], ["O", 0.0082, 0.6835, 0.3914], ["O", 0.1986, 0.9824, 0.4843], ["Al", 0.9679, 0.7727, 0.3416], ["Y", 0.5603, 0.0943, 0.8354], ["Y", 0.6643, 0.2646, 0.6736], ["O", 0.0109, 0.1399, 0.6801], ["O", 0.0872, 0.9547, 0.3626], ["N", 0.7021, 0.3146, 0.7639], ["O", 0.3731, 0.852, 0.4545], ["O", 0.5126, 0.3239, 0.6381], ["O", 0.2409, 0.545, 0.3577], ["O", 0.0227, 0.4151, 0.2943], ["O", 0.8904, 0.1472, 0.7664], ["N", 0.2402, 0.2568, 0.459], ["O", 0.9969, 0.9506, 0.8878], ["O", 0.5457, 0.9691, 0.2524], ["Y", 0.7708, 0.5598, 0.4283], ["Y", 0.8397, 0.7535, 0.5707], ["O", 0.918, 0.9891, 0.4683], ["O", 0.771, 0.5634, 0.6204], ["O", 0.6453, 0.8091, 0.4248], ["N", 0.1102, 0.6328, 0.891], ["Y", 0.4904, 0.7641, 0.7974], ["O", 0.1903, 0.1688, 0.6066], ["Al", 0.4064, 0.4303, 0.4552], ["O", 0.4627, 0.0986, 0.7001], ["Y", 0.1678, 0.6515, 0.2919], ["O", 0.8695, 0.8285, 0.6657], ["O", 0.75, 0.3017, 0.5808], ["N", 0.0106, 0.0293, 0.2258], ["O", 0.1263, 0.5854, 0.5164], ["Y", 0.4138, 0.7142, 0.3983], ["O", 0.6005, 0.982, 0.7686], ["O", 0.3725, 0.3403, 0.7411], ["O", 0.0265, 0.2761, 0.5419], ["Y", 0.4622, 0.5346, 0.6896], ["O", 0.4363, 0.2019, 0.8475], ["N", 0.6612, 0.5679, 0.7286], ["Y", 0.5455, 0.3937, 0.7966], ["O", 0.3191, 0.6766, 0.238], ["Al", 0.127, 0.3739, 0.3362], ["O", 0.8046, 0.2006, 0.2462], ["Y", 0.4604, 0.9089, 0.6809], ["Y", 0.5862, 0.1842, 0.2331], ["O", 0.3353, 0.8417, 0.3426], ["N", 0.6554, 0.8376, 0.8907], ["Y", 0.6, 0.3805, 0.5587], ["O", 0.3425, 0.5522, 0.4631], ["N", 0.053, 0.769, 0.5825], ["N", 0.7932, 0.1958, 0.8596], ["Y", 0.8717, 0.0309, 0.8457], ["Al", 0.8524, 0.5017, 0.7786], ["Y", 0.0411, 0.8683, 0.752], ["Y", 0.2216, 0.8827, 0.4044], ["O", 0.7997, 0.5689, 0.5144], ["H", 0.0527, 0.1147, 0.2014], ["H", 0.9866, 0.9461, 0.2015], ["H", 0.8949, 0.2893, 0.2466], ["H", 0.6651, 0.7112, 0.2082], ["H", 0.1576, 0.6531, 0.9272], ["H", 0.6184, 0.7351, 0.8781], ["H", 0.7061, 0.8448, 0.9254], ["H", 0.5704, 0.8471, 0.9011]]}, "structure_after_r2scan": {"lattice_angstrom": [[10.97, 0.0, 0.0], [-5.485, 9.5, 0.0], [0.0, 0.0, 25.225]], "sites_fractional": [["W", 0.1542, 0.6618, 0.0596], ["S", 0.8194, 0.3298, 0.9967], ["S", 0.8202, 0.3299, 0.1222], ["W", 0.3214, 0.9943, 0.0599], ["S", 0.9857, 0.6625, 0.9982], ["S", 0.9873, 0.6626, 0.1219], ["W", 0.1539, 0.1614, 0.0589], ["S", 0.82, 0.8267, 0.9979], ["S", 0.8194, 0.8284, 0.1216], ["W", 0.3199, 0.4945, 0.0594], ["S", 0.9862, 0.1616, 0.9965], ["S", 0.9868, 0.1636, 0.1203], ["W", 0.4869, 0.8277, 0.0605], ["S", 0.1533, 0.4936, 0.9974], ["S", 0.1529, 0.4945, 0.1218], ["W", 0.4866, 0.3293, 0.0595], ["S", 0.1565, 0.9951, 0.9971], ["S", 0.1556, 0.9961, 0.1215], ["W", 0.6522, 0.6614, 0.0601], ["S", 0.3205, 0.3283, 0.9967], ["S", 0.319, 0.3278, 0.1218], ["W", 0.8195, 0.9946, 0.0594], ["S", 0.4859, 0.6613, 0.9975], ["S", 0.4863, 0.6609, 0.1224], ["W", 0.6552, 0.1625, 0.0595], ["S", 0.3217, 0.8288, 0.9977], ["S", 0.3196, 0.8273, 0.1226], ["W", 0.819, 0.4954, 0.0598], ["S", 0.4877, 0.1621, 0.9976], ["S", 0.4882, 0.163, 0.1218], ["W", 0.9878, 0.8301, 0.0596], ["S", 0.6527, 0.4953, 0.9972], ["S", 0.6527, 0.4949, 0.1224], ["W", 0.9853, 0.3288, 0.0591], ["S", 0.6524, 0.9955, 0.9978], ["S", 0.6544, 0.9943, 0.1225], ["O", 0.3492, 0.8966, 0.6036], ["Y", 0.9696, 0.7395, 0.882], ["Al", 0.7137, 0.8236, 0.36], ["O", 0.7061, 0.0516, 0.4965], ["O", 0.2236, 0.7907, 0.6948], ["Y", 0.1227, 0.5732, 0.7195], ["O", 0.2763, 0.6836, 0.7876], ["O", 0.919, 0.9905, 0.5827], ["N", 0.9894, 0.4405, 0.7898], ["O", 0.9363, 0.626, 0.722], ["Y", 0.0962, 0.104, 0.5269], ["O", 0.5534, 0.6079, 0.8197], ["Y", 0.0324, 0.105, 0.3953], ["O", 0.6879, 0.3465, 0.2921], ["O", 0.0206, 0.4566, 0.6416], ["Y", 0.2079, 0.098, 0.8513], ["Y", 0.1474, 0.3589, 0.6235], ["O", 0.3886, 0.1144, 0.4022], ["O", 0.1615, 0.0876, 0.769], ["Y", 0.1263, 0.2664, 0.7567], ["Al", 0.7266, 0.6804, 0.7898], ["Y", 0.7777, 0.9673, 0.7137], ["O", 0.0123, 0.3018, 0.3936], ["N", 0.5635, 0.8015, 0.3198], ["Y", 0.7905, 0.9945, 0.259], ["Y", 0.1807, 0.051, 0.2859], ["O", 0.5294, 0.7589, 0.7081], ["Y", 0.8204, 0.2979, 0.3443], ["N", 0.81, 0.5947, 0.8283], ["Y", 0.0239, 0.3937, 0.871], ["Al", 0.8047, 0.6421, 0.683], ["Al", 0.8323, 0.2611, 0.7885], ["O", 0.4826, 0.1973, 0.5024], ["Y", 0.4543, 0.6367, 0.5382], ["O", 0.7933, 0.7179, 0.3557], ["O", 0.5274, 0.4646, 0.4021], ["Y", 0.5899, 0.1251, 0.4456], ["Y", 0.115, 0.4113, 0.4709], ["N", 0.7156, 0.3449, 0.4091], ["Y", 0.5225, 0.3004, 0.3504], ["O", 0.0672, 0.7923, 0.2838], ["O", 0.1653, 0.2347, 0.3232], ["Y", 0.3318, 0.1797, 0.6806], ["Al", 0.5126, 0.9418, 0.321], ["O", 0.6857, 0.0654, 0.6517], ["Al", 0.2442, 0.7667, 0.8412], ["N", 0.8383, 0.869, 0.7817], ["Al", 0.1816, 0.8464, 0.6361], ["Al", 0.4954, 0.7731, 0.2481], ["O", 0.6202, 0.0906, 0.3573], ["O", 0.4053, 0.1555, 0.2769], ["O", 0.5063, 0.4829, 0.5134], ["O", 0.1088, 0.2463, 0.8472], ["O", 0.6721, 0.7947, 0.535], ["O", 0.2256, 0.4493, 0.7036], ["O", 0.422, 0.8816, 0.8596], ["O", 0.8497, 0.9955, 0.3417], ["Al", 0.0279, 0.0206, 0.6394], ["Al", 0.3335, 0.1507, 0.4634], ["O", 0.1508, 0.8596, 0.8253], ["O", 0.3695, 0.5251, 0.6084], ["Y", 0.7997, 0.1304, 0.5746], ["Al", 0.7376, 0.912, 0.4804], ["O", 0.1434, 0.967, 0.669], ["Y", 0.2442, 0.8256, 0.5288], ["N", 0.6495, 0.8011, 0.2102], ["Y", 0.9515, 0.5294, 0.5742], ["O", 0.0088, 0.681, 0.3902], ["O", 0.1991, 0.9797, 0.4837], ["Al", 0.969, 0.7726, 0.3414], ["Y", 0.5645, 0.1007, 0.8323], ["Y", 0.6675, 0.2659, 0.6736], ["O", 0.0097, 0.1434, 0.6785], ["O", 0.0882, 0.9535, 0.3629], ["N", 0.7046, 0.3149, 0.7648], ["O", 0.3766, 0.8515, 0.4539], ["O", 0.5169, 0.3216, 0.6366], ["O", 0.2462, 0.5465, 0.3539], ["O", 0.0225, 0.4125, 0.2937], ["O", 0.8922, 0.1491, 0.766], ["N", 0.2422, 0.2551, 0.4591], ["O", 0.0017, 0.9547, 0.8899], ["O", 0.542, 0.9692, 0.2513], ["Y", 0.7695, 0.5598, 0.4284], ["Y", 0.8428, 0.754, 0.5702], ["O", 0.9194, 0.9877, 0.4682], ["O", 0.7732, 0.5645, 0.6197], ["O", 0.6449, 0.8108, 0.4249], ["N", 0.117, 0.6397, 0.8908], ["Y", 0.497, 0.7683, 0.7977], ["O", 0.1911, 0.172, 0.606], ["Al", 0.4082, 0.4286, 0.4539], ["O", 0.4658, 0.1033, 0.7028], ["Y", 0.1665, 0.6501, 0.2916], ["O", 0.8736, 0.83, 0.6665], ["O", 0.7544, 0.3031, 0.5808], ["N", 0.0053, 0.0223, 0.228], ["O", 0.1385, 0.5877, 0.5192], ["Y", 0.4152, 0.713, 0.3969], ["O", 0.6038, 0.9842, 0.7677], ["O", 0.3725, 0.3408, 0.7404], ["O", 0.0286, 0.2753, 0.5416], ["Y", 0.4633, 0.5383, 0.6894], ["O", 0.4366, 0.203, 0.8464], ["N", 0.6614, 0.5692, 0.7283], ["Y", 0.5457, 0.3956, 0.7957], ["O", 0.3182, 0.6783, 0.2361], ["Al", 0.1298, 0.3737, 0.3353], ["O", 0.8082, 0.2005, 0.2449], ["Y", 0.4609, 0.9122, 0.6833], ["Y", 0.5912, 0.1879, 0.2353], ["O", 0.3354, 0.8398, 0.3421], ["N", 0.6564, 0.8419, 0.8901], ["Y", 0.6035, 0.3792, 0.5574], ["O", 0.3444, 0.5502, 0.4609], ["N", 0.0576, 0.7722, 0.5814], ["N", 0.7996, 0.2008, 0.8601], ["Y", 0.8766, 0.0337, 0.845], ["Al", 0.8546, 0.5018, 0.7783], ["Y", 0.0424, 0.8684, 0.7489], ["Y", 0.222, 0.8801, 0.405], ["O", 0.8048, 0.5697, 0.5138], ["H", 0.0444, 0.1073, 0.2034], ["H", 0.9816, 0.9386, 0.204], ["H", 0.8991, 0.2889, 0.2494], ["H", 0.6667, 0.718, 0.21], ["H", 0.1688, 0.6607, 0.9261], ["H", 0.6193, 0.738, 0.8796], ["H", 0.7101, 0.8557, 0.9246], ["H", 0.5717, 0.8538, 0.8994]]}, "definitions": "The barrier for holes is the channel's valence edge less the insulator's, and that for electrons is the insulator's conduction edge less the channel's. By our own rule, the glass's valence edge passes over one filled level for every 20 anions, which in oxides usually puts it 0.2 to 0.7 eV under the highest, and with nitrogen can put it further. Its conduction edge passes over up to as many empty levels that are spread over fewer than ten atoms.", "run_times": ["r²SCAN and HSE06 on the channel in our DFT code, 2 runs (3 to 12 atoms): 22 to 28 s each on 16 vCPUs (AMD EPYC, Intel Xeon).", "melt, quench and vibrations of the glass with PET-MAD, 6 runs (104 atoms): 1,314 to 2,002 s each on 4 vCPUs (AMD EPYC, Intel Xeon).", "r²SCAN relaxation of the glass in our DFT code, 6 runs (104 atoms): 103 to 409 s each on 16 vCPUs (AMD EPYC, Intel Xeon).", "levels of the glass in our DFT code, once with HSE06 and twice with dielectric-dependent PBE0, 6 runs (104 atoms): 169 to 601 s each on 16 vCPUs (AMD EPYC, Intel Xeon).", "melt and quench of the film with PET-MAD, 16 runs (130 atoms): 887 to 4,078 s each on 4 vCPUs (AMD EPYC, Intel Xeon).", "relaxation of the sheet on the film with PET-MAD and D3, 16 runs (166 atoms): 434 to 767 s each on 4 vCPUs (AMD EPYC).", "r²SCAN+rVV10 relaxation of the stack in our DFT code, 16 runs (166 atoms): 81 to 273 s each on 16 vCPUs (AMD EPYC, Intel Xeon)."]}